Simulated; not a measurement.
{"formula": "SrLaSbTe", "space_group": "R3m", "property": "point defect", "of": {"defect": "Y on Sr's site"}, "method": {"name": "r²SCAN+rVV10 supercell at one k-point, searched from several starting structures in PBEsol, corrected for its size, and set against HSE06's band edges", "program": "VASP 6.6.1, with our DFT code for the band edges and the permittivity, and pydefect 0.10.1 for the correction"}, "notes": ["Charges from +1 to −1 were calculated, in a supercell of 48 atoms whose images lie 12.4 Å apart. There, at one mean-value k-point, away from Γ, VASP relaxed ten defect structures with PBEsol, and then, with r²SCAN+rVV10, the best at each charge that the defect held. A relaxation stops, often at its first step in the second functional, once it is predicted to gain under 4 meV more in the first or 8 meV in the second, and that gain is counted. One that runs out of steps may have up to 50 meV left. The size correction (after Kumagai and Oba) uses a static permittivity of 14.7 to 19.0 by axis.", "Only the nearest neighbours are listed, so longer bonds may be left out.", "The remaining notes are on the crystal's structure and ground state.", "Without spin–orbit coupling, a narrow gap in r²SCAN+rVV10 of a compound of Sb, Te, Hg or Tl can be too wide as well as too narrow.", "With spin–orbit coupling a gap in r²SCAN+rVV10 is usually too narrow, so it needn't be nearer the real one than the gap without."], "caution": "Some of these results are doubtful; see the notes after them.", "values": {"host_band_gap_eV": 0.91, "stable_charges": [1, 0], "transition_levels": [{"charges": "+1/0", "above_valence_band_eV": 0.9, "below_conduction_band_eV": 0.01, "kind": "shallow donor"}], "formation_energy_with_fermi_level_at_valence_band_top_eV": {"+1": -0.67, "0": 0.22}, "formation_energy_with_fermi_level_in_mid_gap_eV": -0.22, "growth_for_these_energies": {"favours_the_defect": "most", "chemical_potentials_from_elements_at_0_K_eV": {"Y": -0.28, "Sr": -0.48}, "in_equilibrium_with": ["the phases into which the crystal would decompose, in its place", "solid LaSb from the Materials Project", "solid SrTe from the Materials Project", "solid La₆Sb₅Te from Alexandria", "solid YSb from the Materials Project"]}}, "structure": {"cell": {"a": 4.674, "c": 22.954}, "sites": [["Sr", "3a", 0, 0, 0], ["La", "3a", 0, 0, 0.4928], ["Sb", "3a", 0, 0, 0.7514], ["Te", "3a", 0, 0, 0.2448]], "relaxed_in": "r²SCAN+rVV10", "starting_structure": "a calculated one from the Alexandria database"}, "ground_state": {"method": "r²SCAN+rVV10", "program": "our DFT code", "energy_above_hull_meV_per_atom": 66, "magnetic_order": "none"}, "notes_on_the_results": {"notes": ["Aligned by the mean electrostatic potential, HSE06's valence-band top lies 0.13 eV below r²SCAN+rVV10's, and its conduction-band bottom 0.06 eV above r²SCAN+rVV10's, whose gap is 0.73 eV with the supercell's settings. These values leave out spin–orbit coupling, which narrows the ground state's gap by 0.20 eV. Unless it is said below, a deep level stays put while those edges move, so its depth changes by that edge's shift.", "The level (+1/0) is shallow: no deeper state of its electron was found by a search that began in PBEsol, and a hydrogen-like model with a calculated band mass of 0.32 free-electron masses binds it by roughly 0.014 eV.", "At a charge of +1, it has 3 Sb at 3.12 Å and 3 Te at 3.27 Å, where Sr had 3 Sb at 3.33 Å and 3 Te at 3.38 Å.", "These energies put the crystal 66 meV per atom above its competing phases of other formulas, so it is taken as level with them, which narrows the chemical potentials' range or fixes them.", "Much of the conduction-band bottom lies on La, whose 4f levels r²SCAN+rVV10 misplaces, so the defect's levels are less sure than usual. At a charge of −1 the extra electrons spread widely from each of the search's usual starting structures that settled in PBEsol, whose conduction band lies too low. So four distorted starting structures were relaxed again at a k-point where that band lies 0.23 eV higher. None gave a settled structure with those electrons localised in the gap. A DX centre isn't ruled out.", "With the Fermi level less than 0.67 eV above the valence-band top its energy is below zero, so it would form until it had pushed the Fermi level back. No growth is in equilibrium with so unstable a crystal. Its own atoms' chemical potentials are on average 0.07 eV higher than those that are used, and one element's may be many times that, which would shift the formation energies, but not the levels."], "on_the_method": {"known_error": "Twenty donors' levels were 0.15 eV from measured ones on average, but the seven deeper than 0.1 eV were 0.4 off and the worst 1.4; formation energies were 0.5 eV off for Schottky and Frenkel pairs, nearly all in halides, and a like calculation of neutral oxygen vacancies was 0.8 eV off."}}, "run_times": {"this_property": ["Our DFT code, r²SCAN single point, 2 runs (4 atoms): 5 s (64 k-points) and 9 s (256 k-points) on 4 vCPUs (AMD EPYC).", "Our DFT code, r²SCAN single point with band energies, 3 runs (4 atoms): from 6 s (108 k-points, bands at 4 k-points) to 13 s (196 k-points, bands at 98 k-points) on 4 vCPUs (AMD EPYC), summing to 27 s.", "Our DFT code, HSE06 single point (4 atoms, 108 k-points): 15 s on 16 vCPUs (AMD EPYC).", "Our DFT code, r²SCAN DFPT Γ-point phonons, permittivity and Born charges with their ground state (4 atoms, 196 k-points, further k-points of its own for the field's response): 38 s on 16 vCPUs (AMD EPYC).", "pydefect, finite-size charge corrections, 9 runs: 2 to 3 s each on 4 vCPUs (AMD EPYC), summing to 20 s.", "Its runs, timed or not, include those on the perfect crystal, and any on an element, but not those behind its hull of competing phases."]}}